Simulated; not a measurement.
{"formula": "CsAuCl3", "space_group": "I4/mmm", "property": "the gap in a hybrid made for molecules, with unscreened exchange at long range", "method": {"name": "a long-range corrected hybrid, starting from the crystal as relaxed in r²SCAN+rVV10", "program": "dft", "settings": {"hybrid": "LC-wPBE"}, "run_in": "LC-ωPBE", "as_run": ["The DFT code calculated the crystal as relaxed in r²SCAN+rVV10, with no atom moved, in LC-ωPBE, which has no exact exchange at short range and 100% at long range, on PBE."], "in_general": "CAM-B3LYP (Yanai et al., 2004) and LC-ωPBE (Vydrov and Scuseria, 2006) lack a crystal's screening. Spin–orbit coupling and zero-point motion are left out. Allowing for those, in our tests CAM-B3LYP's gaps were 1 to 3 eV too wide in semiconductors and main-group oxides, and LC-ωPBE's 4 to 5, reaching 5 and 7 with partly filled d shells. CAM-B3LYP was within about 1 eV in alkali halides and alkaline-earth fluorides. The DFT code gives the levels and the moments. Our own scripts find the band edges, taking levels between the k-mesh's points from a like hybrid of shorter range."}, "notes": ["The DFT code calculated the crystal as relaxed in r²SCAN+rVV10, with no atom moved, in LC-ωPBE, which has no exact exchange at short range and 100% at long range, on PBE."], "values": {"band_gap_by_LC-ωPBE_in_eV": 5.13}, "structure": {"cell": {"a": 7.342, "c": 10.799}, "sites": [["Cs", "4d", 0, 0.5, 0.25], ["Au", "2a", 0, 0, 0], ["Au", "2b", 0, 0, 0.5], ["Cl", "4e", 0, 0, 0.2143], ["Cl", "8h", 0.2744, 0.2744, 0]], "relaxed_in": "r²SCAN+rVV10", "starting_structure": "a measured one from the Crystallography Open Database"}, "notes_on_the_results": {"notes": ["Band gap (LC-ωPBE): 5.13 eV, indirect, from a point near k = (0.4, 0, 0) to a point near k = (0.5, 0, 0). At their nearest, the two edges' k-points lie 0.09 Å⁻¹ apart. The least direct gap is 5.17 eV, at a point near k = (0.47, 0, 0). r²SCAN+rVV10's own gap is 0.55 eV, and its least direct gap is 0.60 eV. Here k is in the reciprocal axes of the conventional cell."]}, "run_times": {"this_calculation": ["LC-ωPBE single point (10 atoms, 75 k-points): 64 s on 16 vCPUs (Intel Xeon).", "The DFT code, double-range-separated hybrid single point with band energies (10 atoms, 75 k-points, bands at 3 k-points): 1.7 min on 16 vCPUs (AMD EPYC).", "Together these used 44 vCPU-minutes."]}}